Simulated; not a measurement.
{"formula": "La3IrGa", "space_group": "C2/m", "property": "electric field gradients and quadrupole couplings", "method": {"name": "r²SCAN", "program": "dft", "known_error": "These runs use the DFT code's usual PAW data, as the ground state did."}, "notes": ["The gradients are for atoms at rest. Vzz is the tensor's principal value of largest size. A coupling is the size of eQVzz/h, for the isotope's tabulated quadrupole moment Q (Stone, IAEA, INDC(NDS)-0833, 2021). A site's number counts its element's sites in the structure's order.", "Spin–orbit coupling is left out, which can move the gradients at and beside Ir. In our tests it moved some heavy elements' by next to nothing, and Bi's in Bi₂Se₃ by over half.", "At La1, La2, La3 and Ga, a coarser mesh of k-points may change the gradient by up to a quarter, or by 0.04 × 10²¹ V/m² where it is small.", "The gradients are those of the magnetic state, whose order, uneven filling of the orbitals or slight distortion can give a site a gradient or an asymmetry that the structure's symmetry forbids. Where it makes a site's atoms differ, the largest is given. An NQR line leaves out the hyperfine field of that order, which would split it."], "caution": "Some of these results are doubtful; see the notes after them.", "structure": {"cell": {"a": 14.933, "b": 4.558, "c": 10.167, "beta": 121.78}, "sites": [["La", "4i", 0.097, 0, 0.4432], ["La", "4i", 0.3352, 0, 0.1775], ["La", "4i", 0.3649, 0, 0.8023], ["Ir", "4i", 0.2751, 0, 0.4104], ["Ga", "4i", 0.0648, 0, 0.9308]], "relaxed_in": "r²SCAN", "starting_structure": "a calculated one from the Alexandria database"}, "values": {"sites": {"La1": {"Vzz_1e21_V_per_m2": 11.6, "asymmetry": 0.84, "isotope": "139La", "quadrupole_coupling_size_MHz": 58.0, "highest_NQR_line_MHz": 11.5}, "La2": {"Vzz_1e21_V_per_m2": -11.4, "asymmetry": 0.79, "isotope": "139La", "quadrupole_coupling_size_MHz": 56.8, "highest_NQR_line_MHz": 11.4}, "La3": {"Vzz_1e21_V_per_m2": 9.44, "asymmetry": 0.64, "isotope": "139La", "quadrupole_coupling_size_MHz": 47.0, "highest_NQR_line_MHz": 9.63}, "Ir": {"Vzz_1e21_V_per_m2": -7.29, "asymmetry": 0.77, "Vzz_axis": "at 65° to its shortest bond (to La)", "isotope": "191Ir", "quadrupole_coupling_size_MHz": 144, "highest_NQR_line_MHz": 78.8}, "Ga": {"Vzz_1e21_V_per_m2": 5.55, "asymmetry": 0.36, "isotope": "69Ga", "quadrupole_coupling_size_MHz": 22.9, "highest_NQR_line_MHz": 11.7}}}, "ground_state": {"method": "r²SCAN", "program": "dft", "energy_above_hull_meV_per_atom": 99, "magnetic_order": "ferrimagnetic", "kind_of_order_is_decided_in_this_method": false}, "notes_on_the_results": {"notes": ["The gradient at Ir is less sure than the known error says.", "Where the asymmetry is near 1, Vzz's sign and axis say little.", "The remaining notes are on the crystal's structure and ground state.", "DFT often gives a metal weak moments that the real one lacks, so this one's may not be real."]}, "run_times": {"this_property": ["r²SCAN single point with electric field gradients (10 atoms, 1,344 k-points, spin-polarised): 6.2 min on 16 vCPUs (Intel Xeon).", "r²SCAN single point with electric field gradients on a coarser k-mesh as a check (10 atoms, 735 k-points, spin-polarised): 6.5 min on 16 vCPUs (Intel Xeon).", "Together these used 3.4 vCPU-hours."]}}